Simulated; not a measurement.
{"formula": "SrY3Ag4", "space_group": "P4/mmm", "property": "electric field gradients and quadrupole couplings", "method": {"name": "r²SCAN", "program": "dft", "known_error": "In our tests on 74 crystals, 83 quadrupole couplings of various elements lay typically 10% from the measured ones, and within 25% four times in five, though small ones can be far off."}, "notes": ["The gradients are for atoms at rest. Vzz is the tensor's principal value of largest size. A coupling is the size of eQVzz/h, for the isotope's tabulated quadrupole moment Q (Stone, IAEA, INDC(NDS)-0833, 2021). A site's number counts its element's sites in the structure's order."], "caution": "Some of these results are doubtful; see the notes after them.", "structure": {"cell": {"a": 5.2, "c": 7.381}, "sites": [["Sr", "1a", 0, 0, 0], ["Y", "1b", 0, 0, 0.5], ["Y", "1c", 0.5, 0.5, 0], ["Y", "1d", 0.5, 0.5, 0.5], ["Ag", "4i", 0, 0.5, 0.27]], "relaxed_in": "r²SCAN", "starting_structure": "a calculated one from the Alexandria database"}, "values": {"sites": {"Sr": {"Vzz_1e21_V_per_m2": -0.48, "asymmetry": 0.0, "Vzz_axis": "along c", "isotope": "87Sr", "quadrupole_coupling_size_MHz": 3.51, "highest_NQR_line_MHz": 0.584}, "Y1": {"Vzz_1e21_V_per_m2": 3.19, "asymmetry": 0.0}, "Y2": {"Vzz_1e21_V_per_m2": -3.73, "asymmetry": 0.0}, "Y3": {"Vzz_1e21_V_per_m2": null}, "Ag": {"Vzz_1e21_V_per_m2": 3.17, "asymmetry": 0.68}}}, "ground_state": {"method": "r²SCAN", "program": "dft", "energy_above_hull_meV_per_atom": 49, "magnetic_order": "none"}, "notes_on_the_results": {"notes": ["In 10²¹ V/m², Vzz comes out as −0.04 (asymmetry 0.00) at Y3. That isn't given as a value, since it changes much with the k-points.", "At Sr, a coarser mesh of k-points changes the gradient by 17%.", "At Y1, Y2 and Ag, a coarser mesh of k-points may change the gradient by up to a quarter, or by 0.04 × 10²¹ V/m² where it is small."]}, "run_times": {"this_property": ["r²SCAN single point with electric field gradients (8 atoms, 1,936 k-points): 11 s on 16 vCPUs (AMD EPYC).", "r²SCAN single point with electric field gradients (8 atoms, 864 k-points): 25 s on 4 vCPUs (AMD EPYC).", "Together these used 4.6 vCPU-minutes."]}}